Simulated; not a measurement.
{"formula": "BaZrO3", "space_group": "Pm-3m", "property": "barrier to an ion's migration", "of": {"ion": "Ba", "charge": 2, "mechanism": "vacancy", "path": "the easiest"}, "method": {"name": "HSE06 in a supercell, on paths from nudged elastic bands in the learned potential PET-MAD", "program": "The DFT code, with UPET 0.3.1 and ASE 3.30 for the paths"}, "notes": ["The barrier is the least energy, above the lowest form of one isolated vacancy, at which the hops that were found join into an endless path. The energy to make the vacancy, its binding to other defects, and zero-point motion are left out.", "The supercell has 80 atoms and repeats every 11.9 Å, with the crystal's lattice held. The vacancy is made by removing Ba²⁺, against a uniform background charge, so no polaron goes with it. The lattice is r²SCAN's, and HSE06's own could give another barrier. The potential has no notion of charge, so its own energies may be those of another charge.", "The potential's own values and the size corrections come from structures that the learned potential PET-MAD relaxed and DFT didn't. The potential was trained on r²SCAN, and has no notion of charge.", "Each energy has its own size correction, for the strain between the defect and its periodic copies, which the potential finds in a cell of 320 atoms. By a sum over point charges, the charge's interaction with its copies makes the barrier too high by about 0.8 eV divided by the static permittivity, which wasn't calculated.", "HSE06 samples the supercell's whole zone with one special k-point.", "Fixed settings of the search for hops, unless a run says otherwise: BFGS relaxes the defect's forms to 0.015 eV/Å or for 150 steps, whichever comes first. A band starts with 5 to 9 images between its ends, and has springs of 1 eV/Å² and the improved tangent. FIRE moves it to 0.3 eV/Å or for 25 steps, and then, with its top image climbing and looser limits for the others, to 0.04 eV/Å or for 80 steps. A band that passes a resting place is split there. A top image that hasn't settled is then moved on its own, by BFGS. A hop is given up if its ends relax to other places, if over 0.12 eV/Å is left on its top image, or if an atom jumps over 2.2 Å between images. In a larger cell BFGS relaxes each form and saddle to 0.01 eV/Å or for 110 steps, with a saddle kept from moving along its band. Any band still running 120 minutes into the search is stopped, and so is any relaxation at 180 minutes.", "Fixed settings of DFT's correction of a hop: it takes up to 10 quasi-Newton steps, which start from the potential's force constants and move no atom over 0.2 Å. They end once the next is predicted to change the energy by under 0.02 eV, or 0.06 after the last that is allowed, and that change is added. A saddle whose first forces reach 0.15 eV/Å (rms) is also tested by a step off it, if any step is left. HSE06 takes its own such steps after the semilocal functional's, from that one's geometry and force constants wherever it has settled the cell.", "The remaining notes are on the crystal's structure and ground state.", "The gap in r²SCAN is typically 20 to 30% too narrow, by our tests."], "caution": "Some of these results are doubtful; see the notes after them.", "structure": {"cell": {"a": 4.205}, "sites": [["Ba", "1a", 0, 0, 0], ["Zr", "1b", 0.5, 0.5, 0.5], ["O", "3c", 0, 0.5, 0.5]], "relaxed_in": "r²SCAN", "starting_structure": "a measured one from the Crystallography Open Database"}, "values": {"barrier_eV": 3.99, "path_crosses_the_crystal": "in all three directions", "hops_calculated_in_DFT": [{"between": "two Ba sites", "length_Å": 4.21, "direction": "along ⟨100⟩", "saddle_above_the_lowest_form_eV": 3.99}], "neighbours_of_the_moving_ion": {"at_the_limiting_saddle": "4 O at 2.43 Å and 4 Zr at 3.15 Å", "nearest_other_atom_there": "O at 3.72 Å", "nearest_O_there_had_they_not_moved": "2.10 Å", "nearest_O_when_it_is_on_its_lattice_site": "12 at 2.97 Å"}, "size_correction_in_the_barrier_eV": -0.22, "by_the_learned_potential_alone": {"barrier_eV": 4.24, "energies_along_the_limiting_hop_without_size_correction_eV": [0.0, 0.14, 0.65, 2.69, 4.46, 2.66, 0.59, 0.24, 0.0], "limiting_hop_bows_by_Å": 0.3}}, "ground_state": {"method": "r²SCAN", "program": "dft", "energy_above_hull_meV_per_atom": 0, "magnetic_order": "none"}, "notes_on_the_results": {"notes": ["For comparison, r²SCAN by the DFT code puts the limiting saddle 4.22 eV above the same form of the vacancy, with the same correction for the cell's size, where HSE06 has 3.99. The semilocal functional's forces were already small for the saddle, which it left as the potential had relaxed it.", "On the vacancy as r²SCAN had relaxed it, HSE06 found forces of 0.03 eV/Å (rms), so small that the gain from relaxing was only estimated. On the saddle as the potential had relaxed it, HSE06 found forces of 0.11 eV/Å (rms), and took 1 step, which moved atoms by up to 0.03 Å.", "The potential's own barrier is rough, as any over 3 eV is, since a potential learns few cells that are so squeezed.", "In the supercell the potential has 4.46 eV for the saddle that limits its own easiest path, and on the same structures, with no atom moved, a second potential, PET-OMat, has 4.49 eV.", "The search follows a limited number of forms and hops, and can miss a lower path. Of 2 candidate hops, 1 was followed to a saddle."]}, "run_times": {"this_property": ["HSE06 single point, 4 runs: from 4 s (5 atoms, 54 k-points) to 50 s (79 atoms, 1 k-point, charged cell) on 16 vCPUs (AMD EPYC), summing to 2.5 min.", "r²SCAN single point, 4 runs: from 6 s (5 atoms, 54 k-points) to 52 s (79 atoms, 1 k-point, charged cell) on 4 vCPUs, summing to 93 s.", "The learned potential PET-MAD, relaxations and nudged elastic bands for a vacancy's hops (79 atoms, at least 1 path, minima and saddles relaxed again with 319 atoms): 4.7 min on 16 vCPUs (AMD EPYC).", "The learned potential PET-MAD, finite-difference Hessian to precondition DFT's steps, 2 runs (79 atoms): 70 to 72 s each on 4 vCPUs (Intel Xeon).", "Together these used 2.2 vCPU-hours."]}}